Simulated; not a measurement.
{"formula": "TmCd", "space_group": "Pm-3m", "property": "relaxed structure and ground state", "method": {"name": "PBE0", "program": "our DFT code", "in_general": "The crystal is relaxed with density functional theory in our DFT code, a plane-wave PAW code, using PBE0, a hybrid functional with a quarter of exact exchange, with spin. DFT starts from a learned potential's guess (PET-MAD or PET-OMat) where that lies near the starting structure, and from the starting structure too where the guess goes far. A few collinear magnetic orders are tried wherever a moment survives, and the relaxation keeps the starting symmetry unless such an order lowers it. All this is at 0 K, for perfectly ordered crystals, without zero-point energy, spin–orbit coupling, a Hubbard U or long-range dispersion forces. Here r²SCAN relaxes each crystal first and searches its magnetic orders. PBE0 then relaxes it again on a coarser k-mesh, and its energy is corrected to the usual mesh by the change that r²SCAN shows between the two. In HSE06, where we tested it, that leaves an error of about 2 meV per atom in an insulator, and up to 20 in a metal. Where both functionals give a crystal no moments and a gap of over 0.15 eV, and r²SCAN shows that the coarser mesh displaces its structure, that is corrected in the same way.", "caveats": ["Holding 4f in the core can leave false steps in formation energy against La and Lu, which keep it in the valence. We haven't measured them in PBE0. A frozen 4f shell overstates the lanthanides' contraction. In our r²SCAN tests against measured cells, insulators' volumes were typically 2% too large with Pr or Nd and 1 to 2% too small with Dy to Tm, against 0.5% too large with Y, La or Lu.", "Our PAW files hold the 4f electrons of Tm in the core, as those of a trivalent ion, so its 4f moments and levels are left out unless a method treats that shell by name."]}, "notes": ["Tm is calculated as trivalent, with its 4f electrons held in the core, so their moment and levels are left out. Its PAW file is pslibrary's, regenerated by Quantum ESPRESSO 7.5's atomic code with an added f projector that was set by agreement with VASP.", "Holding 4f in the core can leave false steps in formation energy against La and Lu, which keep it in the valence. We haven't measured them in PBE0. A frozen 4f shell overstates the lanthanides' contraction. In our r²SCAN tests against measured cells, insulators' volumes were typically 2% too large with Pr or Nd and 1 to 2% too small with Dy to Tm, against 0.5% too large with Y, La or Lu.", "PBE0 began from r²SCAN's result, and ran on a coarser k-mesh. Its energy is corrected to the usual mesh by the change that r²SCAN shows between the two, which in a metal leaves it uncertain by 5 to 20 meV per atom."], "values": {"volume_Å3_per_atom": 25.03, "density_g_per_cm3": 9.33, "band_gap_eV": 0.0, "magnetic_order_without_4f_moments": "none"}, "structure": {"cell": {"a": 3.686}, "sites": [["Tm", "1a", 0, 0, 0], ["Cd", "1b", 0.5, 0.5, 0.5]], "relaxed_in": "PBE0", "starting_structure": "a measured one from the Crystallography Open Database", "before_relaxation": {"space_group": "Pm-3m", "cell": {"a": 3.645}, "sites": [["Tm", "1a", 0, 0, 0], ["Cd", "1b", 0.5, 0.5, 0.5]]}}, "measured": ["Measured at an unlisted temperature: a = 3.645 Å (Dopovidi Akademii Nauk Ukrains'koi RSR, page 1025, 1966; COD 1524774). The relaxed volume is 3.4% larger."], "notes_on_the_results": {"notes": ["Relaxed TmCd: space group Pm-3m, 2 atoms in the primitive cell, 25.03 Å³ per atom, 9.33 g/cm³", "Neighbours: Tm has 8 Cd at 3.19 Å and 6 Tm at 3.69 Å. Cd has 8 Tm at 3.19 Å and 6 Cd at 3.69 Å.", "Formation energy: −0.353 eV per atom, from hcp Tm (space group P6_3/mmc, with weak antiferromagnetic 5d moments in PBE0) and hcp Cd (space group P6_3/mmc).", "Magnetism: no moments. Tm's 4f moment is left out, since its 4f electrons are held in the core. No lower state with moments came from a search in r²SCAN.", "r²SCAN had relaxed the crystal to 24.67 Å³ per atom.", "Band gap (PBE0): none, so it is a metal."]}, "run_times": {"this_calculation": ["The learned potential PET-OMat, first guess at the structure, which DFT may not use (2 atoms): 10 s on 4 vCPUs (Intel Xeon).", "Our DFT code, r²SCAN single point, 10 runs: from 3 s (2 atoms, 1,024 k-points, spin-polarised, light settings) to 8 s (2 atoms, 4,394 k-points) on 4 vCPUs, summing to 51 s.", "Our DFT code, r²SCAN relaxation, 2 runs (2 atoms, 5 steps): 5 s (2,048 k-points) and 10 s (4,394 k-points) on 4 vCPUs.", "Our DFT code, PBE0 relaxation (2 atoms, 864 k-points, 4 steps): 2.3 min on 16 vCPUs (Intel Xeon).", "Together these used 42 vCPU-minutes."]}}